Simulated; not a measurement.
{"formula": "Ca2GeO4", "space_group": "Pnma", "property": "point defect", "of": {"defect": "Al on Ge's site"}, "method": {"name": "r²SCAN supercell at one k-point, searched from several starting structures in PBEsol, relaxed in VASP, given its energies by single points in our DFT code, corrected for its size, and set against HSE06's band edges, with VASP's changes of energy in a larger supercell of 280 atoms", "program": "VASP 6.6.1 for the supercells' structures, with our DFT code for their energies, our DFT code for the band edges and the permittivity, and pydefect 0.10.1 for the correction", "known_error": "Twenty-four acceptors' levels were 0.26 eV from measured ones on average, and mostly too deep, and localised holes were up to 0.8 eV too deep; formation energies were 0.5 eV off for Schottky and Frenkel pairs, nearly all in halides, and a like calculation of neutral oxygen vacancies was 0.8 eV off; those tests had no larger supercell, with which 21 acceptors' error fell from 0.22 to 0.16 eV. All those tests but the oxygen vacancies' had VASP's energies for the supercells, and not our DFT code's. The cells weren't relaxed again in our DFT code, which would usually change the energies only slightly. A capture's relaxation and emission peak are more sensitive to that."}, "notes": ["Charges from +1 to −1 were calculated, in a supercell of 112 atoms whose images lie 12.5 Å apart. There, at one mean-value k-point, away from Γ, VASP relaxed 16 defect structures with PBEsol, and then, with r²SCAN, the best at each charge that the defect held. A relaxation stops, often at its first step in the second functional, once it is predicted to gain under 4 meV more in the first or 8 meV in the second, and that gain is counted. One that runs out of steps may have up to 50 meV left. The size correction (after Kumagai and Oba) uses a static permittivity of 7.6 to 8.1 by axis.", "This Al has no valence electron left to give once the defect's charge is −1, so at +1 the further holes are on the host's atoms. Only the nearest neighbours are listed, so longer bonds may be left out. HSE06 often makes so wide a gap too narrow, by a few tenths of an eV or, in the widest, by over 2 eV, so levels may lie further from one edge or both than is given, and one just inside the true gap may be missed. The edges' error also passes into the formation energies of charged states, and of those with a shallow or localised carrier.", "The remaining notes are on the crystal's structure and ground state.", "The gap in r²SCAN is typically 20 to 30% too narrow, by our tests."], "caution": "Some of these results are doubtful; see the notes after them.", "structure": {"cell": {"a": 11.388, "b": 6.778, "c": 5.238}, "sites": [["Ca", "4a", 0, 0, 0], ["Ca", "4c", 0.2204, 0.25, 0.4922], ["Ge", "4c", 0.4039, 0.25, 0.9303], ["O", "4c", 0.0461, 0.25, 0.7124], ["O", "4c", 0.4072, 0.25, 0.2634], ["O", "8d", 0.1637, 0.5438, 0.2837]], "relaxed_in": "r²SCAN", "starting_structure": "a measured one from the Crystallography Open Database"}, "values": {"host_band_gap_eV": 5.46, "stable_charges": [1, 0, -1], "transition_levels": [{"charges": "+1/0", "above_valence_band_eV": null, "below_conduction_band_eV": null}, {"charges": "0/-1", "above_valence_band_eV": 2.03, "below_conduction_band_eV": 3.43, "kind": "hole localised at the defect"}], "formation_energy_with_fermi_level_at_valence_band_top_eV": {"+1": 1.13, "0": 1.18, "-1": 3.2}, "formation_energy_with_fermi_level_in_mid_gap_eV": 0.47, "growth_for_these_energies": {"favours_the_defect": "most", "chemical_potentials_from_elements_at_0_K_eV": {"Al": -6.8, "Ge": -4.55}, "in_equilibrium_with": ["O₂ gas at 1000 K and 1 bar", "solid CaO from the Materials Project", "solid Ca₂Al₂O₅ from the Materials Project"]}, "unpaired_electrons": {"+1": 0, "0": 1, "-1": 0}, "capture_of_a_carrier": {"charge_before": 0, "captures": "electron", "zero_phonon_line_eV": 3.44, "relaxation_energy_eV": 1.25, "mean_phonon_energy_meV": 58, "huang_rhys_factor": 21.4, "classical_barrier_to_nonradiative_capture_eV": 0.96, "emission_peak_if_radiative_eV": 2.19, "emission_width_at_300_K_eV": 0.71}}, "ground_state": {"method": "r²SCAN", "program": "our DFT code", "energy_above_hull_meV_per_atom": 0, "magnetic_order": "none"}, "notes_on_the_results": {"notes": ["Aligned by the mean electrostatic potential, HSE06's valence-band top lies 0.79 eV below r²SCAN's, and its conduction-band bottom 0.34 eV above r²SCAN's, whose gap is 4.33 eV with the supercell's settings. Unless it is said below, a deep level stays put while those edges move, so its depth changes by that edge's shift.", "The formation energies and levels are from single points in our DFT code with r²SCAN, at the same k-point, on the structures that VASP relaxed: the perfect cell's and the defect's at charges of +1, 0 and −1, and also as the trapped hole distorts it. The elements' energies are our DFT code's too, as the chemical potentials are. The structures, the spins, the orbitals that decide which states count, the changes in the larger supercell and the relaxation that follows a capture are VASP's. So are r²SCAN's own gap and band edges above, and the energy by which the perfect crystal traps a carrier, which therefore compares only roughly with the energies here.", "With r²SCAN, VASP also relaxed the states that are stable or nearly so in a larger supercell, of 280 atoms whose images lie 16.9 Å apart, and corrected them likewise. That changed their energies by +0.01 eV at +1, 0.00 eV at 0 with the hole trapped and −0.01 eV at −1. The results include those changes, while the structures, the relaxation that follows a capture and any other state's energy are the first cell's. Counting from the valence-band top, the first cell alone gave (+1/0) unsettled at 0.06 eV; (0/−1) at 2.04 eV.", "The level (+1/0) isn't settled, since if the localised hole comes out too deep, it comes out too near the valence band. The crossing (+1/−1) doesn't depend on that, and lies 1.04 eV above the valence-band top. At the level (0/−1) the hole is localised on a pair of O that were 2.77 Å apart. Its energy is taken from the orbital that it empties, in the distorted cell with that orbital filled, since r²SCAN would spread it out, and moves with the valence-band top from r²SCAN to HSE06.", "At a charge of −1, it has 4 O at 1.75 to 1.79 Å, where Ge had 4 O at 1.74 to 1.78 Å. At a charge of +1, it has 4 O at 1.67 to 1.81 Å, where Ge had 4 O at 1.74 to 1.78 Å, and lies 0.4 Å off the site, and two O have formed a bond of 1.56 Å. At a charge of 0 the defect has the localised hole. It is shared by two O, which close from 2.77 to 2.50 Å and hold 61% and 31% of its orbital.", "At a charge of 0 the defect can capture an electron from the conduction-band bottom, which frees 3.44 eV. The atoms then move, by 2.2 amu^½ Å in mass-weighted distance, and give 1.25 eV to phonons, so the emission peaks at 2.19 eV. Of that relaxation, 0.33 eV is the correction for the cell's size, mostly for the ions' polarisation beyond it. The motion and its forces are only those within the cell. By the forces that set off that motion, the phonons' mean energy is 58 meV, and so the Huang–Rhys factor is 21. That makes the band 0.63 eV wide at half its height in the cold, and 0.71 eV at 300 K. The two states' parabolas cross 0.96 eV up, which is the classical barrier to capture without light. Any error in HSE06's gap passes into these energies. Stiff modes rule the phonons' mean energy, so the Huang–Rhys factor is a lower bound. In our tests in GaN, this method's emission peaks were 0.15 to 0.9 eV too low.", "By this method a hole also traps itself in the perfect crystal, by 0.78 eV, so no more than the rest of its depth binds it to the defect.", "These numbers aren't settled, and are only for information. Counted from the valence-band top, the runs put the level (+1/0) at 0.05 eV.", "O₂ is taken as no richer than at 1000 K and 1 bar, and all else is at 0 K. With the Fermi level less than 2.26 eV below the conduction-band bottom its energy is below zero, so it would form until it had pushed the Fermi level back.", "The remaining notes are on the crystal's structure and ground state.", "Learned potentials relaxed some other structures of this formula and put them higher, and DFT didn't calculate them, so one may still be lower."]}, "run_times": {"this_property": ["Our DFT code, r²SCAN single point, 6 runs: from 15 s (28 atoms, 24 k-points) to 2.1 min (112 atoms, 1 k-point, charged cell) on 4 vCPUs, summing to 8.0 min.", "Our DFT code, HSE06 single point with band energies (28 atoms, 18 k-points, bands at 6 k-points): 3.6 min on 16 vCPUs (AMD EPYC).", "Our DFT code, r²SCAN single point with band energies (28 atoms, 64 k-points, bands at 4 k-points): 23 s on 16 vCPUs (AMD EPYC).", "Our DFT code, r²SCAN single point with band energies (28 atoms, 64 k-points, bands at 14 k-points): 40 s on 4 vCPUs (Intel Xeon).", "Our DFT code, r²SCAN DFPT Γ-point phonons, permittivity and Born charges with their ground state (28 atoms, 24 k-points, further k-points of its own for the field's response): 71 s on 16 vCPUs (AMD EPYC).", "pydefect, finite-size charge corrections, 26 runs: 2 to 5 s each on 4 vCPUs, summing to 77 s.", "Its runs, timed or not, include those on the perfect crystal, and any on an element, but not those behind its hull of competing phases."]}}